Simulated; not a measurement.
{"formula": "LaO(O2)", "space_group": "Cmcm", "property": "refractive index and optical absorption", "method": {"name": "r²SCAN by independent particles, moved to HSE06's gap, without excitons, local fields, phonons or spin–orbit coupling", "program": "The DFT code for HSE06 without symmetry, with its own PAW data, and the DFT code for the rest", "known_error": "We have no test on magnets, and in our tests on 54 other crystals with direct gaps over 1.2 eV, it missed the refractive index measured below the gap by 3% on average."}, "notes": ["The onsets share the error of HSE06's gap. We have no test on such magnets, and in our tests on 44 magnetic insulators of 3d metals HSE06 missed the measured gap by 0.7 eV on average.", "The remaining notes are on the crystal's structure and ground state.", "Where the moments lie on non-metals, the gap in r²SCAN can be far narrower than a hybrid functional's.", "r²SCAN can choose the wrong magnetic order, or give one to a crystal that really has none."], "caution": "Some of these results are doubtful; see the notes after them.", "structure": {"cell": {"a": 4.089, "b": 12.915, "c": 4.079}, "sites": [["La", "4c", 0, 0.1538, 0.25], ["O", "4c", 0, 0.741, 0.25], ["O", "8g", 0.1614, 0.4429, 0.25]], "relaxed_in": "r²SCAN", "starting_structure": "a calculated one from the Alexandria database"}, "values": {"refractive_index_at_long_wavelengths": 2.4, "electronic_permittivity": 5.78, "refractive_index_at_589_nm": 3.25, "refractive_index_at_589_nm_by_polarisation": {"along a": 2.36, "along b": 2.69, "along c": 4.69}, "birefringence_at_long_wavelengths": 0.449, "birefringence_at_589_nm": 2.344, "abbe_number": null, "onset_of_direct_absorption_at_1_per_μm_eV": 1.95, "onset_above_band_gap_eV": 0.05, "onset_of_direct_absorption_at_10_per_μm_eV": 2.15, "direct_absorption_at_589_nm_per_μm": 9.6, "efficiency_of_an_ideal_solar_cell_0.5_μm_thick_by_direct_absorption_percent": 23.1}, "ground_state": {"method": "r²SCAN", "program": "dft", "energy_above_hull_meV_per_atom": 59, "magnetic_order": "antiferromagnetic", "kind_of_order_is_decided_in_this_method": false}, "notes_on_the_results": {"notes": ["Every transition is moved up by 1.08 eV, which makes the least direct gap 1.95 eV, as in HSE06. The band gap in HSE06 is 1.90 eV, and without phonons nothing is absorbed between the two. The spectrum's run in the DFT code moved the transitions up by 0.58 eV, and our own script moved them from there to HSE06's direct gap, keeping their dipoles and finding the change in ε₁ by the Kramers–Kronig relation.", "Those HSE06 gaps are of the lowest state from five starts without symmetry, on the same structure, which wasn't relaxed in that state. The spectrum's shape is still that of r²SCAN's own state, whose orbitals may be filled another way, so it's less sure than usual, above all near the edge.", "The transition across r²SCAN's least direct gap is weak: its Kane energy 2|p|²/m is 0.12 eV, as a mean over polarisations (0.01 along a, 0.35 along b and 0.00 along c). No transition at that point up to 3.0 eV higher has a mean Kane energy of 1 eV.", "Some polarisation reaches 1 per μm at 1.95 eV, and at 2.08 eV all of them do, a spread of 0.13 eV. By axis, it is first reached at 1.97 eV along a, 1.95 eV along b and 2.08 eV along c.", "Up to 9 eV, the mean ε₂, smoothed, has peaks of 12 at 2.5 eV, 0.94 at 4.3 eV, 4.9 at 6.5 eV and 3.0 at 7.2 eV.", "Light of 589 nm lies above the direct gap, so the index there is the real part of a complex one, which we haven't tested and which can change fast with the wavelength. The mean index rises by 0.1934 from 656 to 486 nm, for an Abbe number of 11.7, which doesn't count, since the crystal absorbs at or near those wavelengths.", "The mean indices, the absorption, its onsets and the efficiency are from n and k averaged over the three principal polarisations, whose permittivities are the eigenvalues of the complex tensor. The electronic permittivity is the mean of those eigenvalues in the static limit, and so needn't be the mean index squared. At 589 nm the three polarisations have indices of 2.35, 2.70 and 4.69, and coefficients 4πk/λ of 1.8, 26 and 1.5 per μm. Where the polarisations differ much, a real film or powder can be far from their mean, depending on its grains' size and orientation.", "Sunlight (AM1.5G) offers 16.9 mA/cm² above the band gap of 1.90 eV, of which a film 500 nm thick on a mirror, with no reflection at its front, absorbs 15.7. With only the radiative loss of a perfect absorber with that gap, a film's efficiency would be 23.1%. That is as uncertain as the absorption near the edge.", "The shift exceeds the gap that it corrects, so the strength of the absorption near the edge is uncertain. Where that absorption is strong, the index is uncertain too, even at long wavelengths. In a magnet one shift for all transitions is crude, and those within an ion's own shell, which colour many such crystals, are missing. Local fields, which are strong in a molecule or a molecular ion, would lower the index most along its bonds, and can halve the birefringence. r²SCAN misplaces the f levels of La, so the transitions from or to them are unreliable.", "The order of its spins splits polarisations that the given structure makes alike, so the spread of the onsets is unsure, and the birefringence may owe something to that order.", "The remaining notes are on the crystal's structure and ground state.", "The crystal's relaxation began in space group P2_1/m with 8 atoms in the primitive cell, and ended within 0.03 Å of the higher symmetry of space group Cmcm.", "The magnetic order is undecided, since the lowest states are too close to rank with confidence.", "The gap depends on the order: in r²SCAN and on the same k-points, another state, with a net moment of 1.0 μB per formula unit, has a gap that is 0.27 eV narrower."]}, "run_times": {"this_property": ["HSE06 single point with band energies (16 atoms, 45 k-points, bands at 5 k-points, spin-polarised): 57 s on 16 vCPUs (Intel Xeon).", "HSE06 single point with band energies (16 atoms, 45 k-points, spin-polarised, from the usual start, bands at 5 k-points): 2.5 min on 16 vCPUs (Intel Xeon).", "HSE06 search for a lower state (16 atoms, 45 k-points, spin-polarised, without symmetry, with all 5 starts and their SCFs on moved atoms, bands at 11 k-points): 28 min on 16 vCPUs (Intel Xeon).", "r²SCAN single point with independent-particle optics, 2 runs (16 atoms, 200 k-points, spin-polarised): 21 s (1 k-point for the optics, 69 empty bands) and 7.9 min (96 empty bands) on 16 vCPUs (AMD EPYC).", "Together these used 11 vCPU-hours.", "Of these, the runs added for a hybrid functional (methods run: HSE06) used 8.5 vCPU-hours.", "Of these, the runs added for an absorption spectrum (methods run: r²SCAN) used 2.2 vCPU-hours.", "A calculation may also rest on runs that weren't added for it."]}}